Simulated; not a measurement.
{"formula": "C6H4B2Cl6N2Se", "space_group": "C2/c", "property": "refractive index and optical absorption", "method": {"name": "r²SCAN+rVV10 by independent particles, moved to HSE06's gap, without excitons, local fields, phonons or spin–orbit coupling", "program": "dft", "known_error": "In our tests on three crystals of molecules or rare-gas atoms the refractive index was 6 to 9% too high, partly because their relaxed cells are denser than the measured ones."}, "notes": ["Local fields, which are strong in a molecule or a molecular ion, would lower the index most along its bonds, and can halve the birefringence.", "The onsets rest on HSE06's gap, which is too narrow in such crystals, and leave out excitons, which lower a real edge and so take back much of that error, or reverse it. In our two tests, that gap lay 0.3 and 0.4 eV above the measured edge of absorption."], "caution": "The crystal's structure or ground state is in some doubt; see the notes after the results.", "values": {"refractive_index_at_long_wavelengths": 1.94, "electronic_permittivity": 3.75, "refractive_index_at_589_nm": 2.11, "refractive_index_at_589_nm_by_polarisation": {"at 50° from c": 1.74, "at 13° from a": 2.1, "along b": 2.43}, "birefringence_at_long_wavelengths": 0.457, "birefringence_at_589_nm": 0.697, "abbe_number": null, "onset_of_direct_absorption_at_1_per_μm_eV": 2.63, "onset_above_band_gap_eV": 0.02, "onset_of_direct_absorption_at_10_per_μm_eV": 2.73, "direct_absorption_at_589_nm_per_μm": 0, "efficiency_of_an_ideal_solar_cell_0.5_μm_thick_by_direct_absorption_percent": 10.1}, "structure": {"cell": {"a": 14.785, "b": 11.491, "c": 9.764, "beta": 127.17}, "sites": [["C", "8f", 0.0392, 0.0078, 0.2305], ["C", "8f", 0.0399, 0.1988, 0.7308], ["C", "8f", 0.0791, 0.0932, 0.7105], ["H", "8f", 0.0681, 0.0905, 0.2163], ["H", "8f", 0.1387, 0.0932, 0.6809], ["B", "8f", 0.1545, 0.3445, 0.6815], ["N", "8f", 0.0696, 0.306, 0.7181], ["Se", "4e", 0, 0.5791, 0.25], ["Cl", "8f", 0.1031, 0.2958, 0.4673], ["Cl", "8f", 0.1548, 0.493, 0.194], ["Cl", "8f", 0.2033, 0.2123, 0.1496]], "relaxed_in": "r²SCAN+rVV10", "starting_structure": "a measured one from the Crystallography Open Database"}, "ground_state": {"method": "r²SCAN+rVV10", "program": "dft", "energy_above_hull_meV_per_atom": 192, "magnetic_order": "none"}, "notes_on_the_results": {"notes": ["Every transition is moved up by 0.63 eV, which makes the least direct gap 2.61 eV, as in HSE06. That is also its band gap.", "The transition across r²SCAN+rVV10's least direct gap, at Γ, is forbidden or nearly so: its Kane energy 2|p|²/m is under 0.01 eV. No transition at that point up to 3.0 eV higher has a mean Kane energy of 1 eV.", "Some polarisation reaches 1 per μm at 2.62 eV, and at 2.84 eV all of them do, a spread of 0.22 eV. The first polarisation lies along a and the last at 50° from c, 77° apart.", "Up to 10 eV, the mean ε₂, smoothed by 0.1 eV, has peaks of 4.0 at 3.0 eV, 0.61 at 4.2 eV and 3.6 at 5.9 eV.", "The mean index rises by 0.3163 from 656 to 486 nm, for an Abbe number of 3.5, which doesn't count, since the crystal absorbs at or near those wavelengths.", "Sunlight (AM1.5G) offers 5.0 mA/cm² above the band gap of 2.61 eV, of which a film 500 nm thick on a mirror, with no reflection at its front, absorbs 4.8. With only the radiative loss of a perfect absorber with that gap, a film's efficiency would be 10.1%.", "The remaining notes are on the crystal's structure and ground state.", "In our tests on crystals of molecules, so narrow a gap in r²SCAN+rVV10 was typically 25 to 40% narrower than HSE06's, which may itself be too narrow."]}, "run_times": {"this_property": ["HSE06 single point with band energies (42 atoms, 16 k-points, bands at 3 k-points): 28 s on 32 vCPUs (AMD EPYC).", "r²SCAN+rVV10 single point with independent-particle optics (42 atoms, 3×3×3 k-mesh, 238 bands, k·p interpolation between the k-points): 27 s on 16 vCPUs (AMD EPYC).", "r²SCAN+rVV10 single point with independent-particle optics (42 atoms, 3×3×3 k-mesh, 1 k-point for the optics, 62 empty bands): 34 s on 16 vCPUs (Intel Xeon).", "Together these used 31 vCPU-minutes."]}}